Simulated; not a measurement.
{"formula": "YAu3", "space_group": "P6_3/mmc", "property": "orbital make-up of the electronic states", "method": {"name": "r²SCAN, with Löwdin's projections of the states", "program": "our DFT code", "known_error": "In our tests on 61 crystals, our DFT code and VASP agreed within 0.05 eV on a centre and 1 point on a share nine times in ten, but another choice of orbitals often changes a share by 10 to 60% of itself, and typically moves a centre by 0.1 eV, or by 0.3 for an early metal's d and 0.7 for a metal's p."}, "notes": ["Our DFT code projects the states on free atoms' orbitals, made orthogonal by Löwdin's method, and our own script averages over energy, so counts and shares are approximate.", "A shell's centre is the mean energy of the middle 80% of its filled states, over all its element's atoms, and its marks are the means around their 10% and 90% points. Its count includes its share of the bonds, so a formally empty shell has one too.", "Energies are from the Fermi level, and states are counted down to −12 eV, or −17 for Y 4d. A shell may have gaps between its marks, so its centre is a mean and needn't be a level. Weight in a distant band can pull a mark far out, and the centre too.", "Densities of states are of both spins, and are converged to about 5%, except beside narrow peaks and in dips. Those at the Fermi level are averaged over about 0.1 eV, so beside a steep edge they take in its tail.", "The d shell of Y is wide enough to take in part of the neighbours' states, so its weight in the filled states and at the Fermi level can be too high.", "These states are calculated without spin–orbit coupling, which would split Au 5d."], "caution": "Some of these results are doubtful; see the notes after them.", "values": {"filled_shells": {"Y 4d": {"electrons_per_atom": 2.1, "centre_eV": -3.2, "lower_mark_eV": -6.3, "upper_mark_eV": -0.4}, "Au 5d": {"electrons_per_atom": 9.7, "centre_eV": -4.61, "lower_mark_eV": -6.1, "upper_mark_eV": -3.1}}, "states_at_the_fermi_level_per_eV_per_atom": 0.36, "mean_states_per_eV_per_atom_in_ranges_from_the_fermi_level": {"−1.5 to 0 eV": 0.39, "−0.3 to 0 eV": 0.41, "0 to 0.3 eV": 0.36, "0 to 1.5 eV": 0.46}, "shares_at_the_fermi_level_percent": {"Y 4d": 40, "Au 5d": 16, "the rest": 44}, "states_at_the_fermi_level_per_eV_per_atom_of_its_element": {"Y 4d": 0.58, "Au 5d": 0.08}}, "structure": {"cell": {"a": 6.227, "c": 4.779}, "sites": [["Y", "2c", "1/3", "2/3", 0.25], ["Au", "6h", 0.8402, 0.6804, 0.25]], "relaxed_in": "r²SCAN", "starting_structure": "a calculated one from the Alexandria database"}, "ground_state": {"method": "r²SCAN", "program": "our DFT code", "energy_above_hull_meV_per_atom": 36, "magnetic_order": "none"}, "notes_on_the_results": {"notes": ["Within 1.5 eV of the Fermi level the density of states, per eV and atom and averaged over about 0.1 eV, is highest (0.62) at +1.40 eV. Within 1.5 eV of the Fermi level it is lowest (0.24) at the lower end of that range.", "The rest of the states lies in shells that aren't named, such as most elements' outer s, or in no orbital, as between the atoms. At the Fermi level it is so large that the named shells are a poor description. Most metals' empty p shells aren't projected on, so their neighbours' counts and shares take in part of that weight.", "The remaining notes are on the crystal's structure and ground state.", "The crystal lies 36 meV per atom above another structure of this formula, one from the Materials Project in space group Pmmn."]}, "run_times": {"this_property": ["Our DFT code, r²SCAN single point with density of states (8 atoms, 392 k-points, 2,016-point k-mesh for the density of states): 77 s on 4 vCPUs (Intel Xeon)."]}}